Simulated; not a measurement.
{"formula": "Ca11Al14O32", "space_group": "C2", "property": "surface energy and band edges", "of": {"face": "(0 0 1)", "terminations": ["O, with CaAl at 0.40 Å beneath it as cut", "O, with Ca at 0.41 Å beneath it as cut"]}, "method": {"name": "r²SCAN on a slab", "program": "dft"}, "notes": ["The cut parts a slightly buckled plane of atoms, and a face that ends in the whole plane can have very different values.", "The cut breaks 7.9 Ca–O (2.26 to 2.46 Å) and 3.9 Al–O (1.75 to 1.76 Å) bonds per nm², for the two new faces together.", "The slab's two sides differ, so its energy and stress are their means, and any pair of numbers is in the order of the terminations.", "The slab is bare and stoichiometric. A learned potential (PET-OMat) chose its cut.", "The remaining notes are on the crystal's structure and ground state.", "The gap in r²SCAN is typically 20 to 30% too narrow, by our tests."], "caution": "Some of these results are doubtful; see the notes after them.", "values": {"mean_surface_energy_J_per_m2": null, "ionisation_energy_eV": null, "electron_affinity_eV": null}, "structure": {"cell": {"a": 16.972, "b": 11.986, "c": 11.945, "beta": 134.74}, "sites": [["Ca", "2a", 0, 0, 0], ["Ca", "2a", 0, 0.4742, 0], ["Ca", "2b", 0, 0.7275, 0.5], ["Ca", "4c", 0.1124, 0.8637, 0.8609], ["Ca", "4c", 0.1338, 0.3558, 0.3882], ["Ca", "4c", 0.2477, 0.1111, 0.6321], ["Ca", "4c", 0.2499, 0.6098, 0.8871], ["Al", "2a", 0, 0.7359, 0], ["Al", "2b", 0, 0.9886, 0.5], ["Al", "4c", 0.017, 0.5936, 0.2498], ["Al", "4c", 0.0176, 0.1269, 0.2868], ["Al", "4c", 0.1255, 0.3592, 0.8735], ["Al", "4c", 0.2263, 0.8772, 0.2124], ["Al", "4c", 0.2325, 0.8434, 0.7496], ["Al", "4c", 0.2492, 0.6098, 0.6251], ["O", "4c", 0.0325, 0.2602, 0.7382], ["O", "4c", 0.0434, 0.4652, 0.8492], ["O", "4c", 0.0556, 0.6449, 0.1548], ["O", "4c", 0.0622, 0.0582, 0.4525], ["O", "4c", 0.0644, 0.6787, 0.748], ["O", "4c", 0.0683, 0.0458, 0.8844], ["O", "4c", 0.0948, 0.8274, 0.034], ["O", "4c", 0.1008, 0.8968, 0.6555], ["O", "4c", 0.1475, 0.5534, 0.436], ["O", "4c", 0.1497, 0.1633, 0.3613], ["O", "4c", 0.1805, 0.4235, 0.2456], ["O", "4c", 0.1918, 0.0145, 0.2232], ["O", "4c", 0.1926, 0.7106, 0.6571], ["O", "4c", 0.2148, 0.4128, 0.8607], ["O", "4c", 0.2174, 0.3052, 0.0659], ["O", "4c", 0.2189, 0.2957, 0.6302]], "relaxed_in": "r²SCAN", "starting_structure": "a calculated one from the Materials Project", "slab": {"atoms": 171, "thickness_A": 25.5, "surface_cell": {"a": 10.39, "b": 10.39, "gamma": 109.5}}}, "ground_state": {"method": "r²SCAN", "program": "dft", "energy_above_hull_meV_per_atom": 14, "magnetic_order": "none"}, "notes_on_the_results": {"notes": ["As cut, the slab has an electric field inside, from a polar cut or from charge that passes between its sides, and it wasn't relaxed. Another termination of this face needn't have one. Such a field tilts a slab's levels, and makes its energy depend on its thickness. So its figures are unreliable, and none is given as a value."], "on_the_method": {"known_error": "None applies, since it gives no value."}}, "run_times": {"this_property": ["The learned potential PET-OMat, first guess at the structure, which DFT may not use (57 atoms): 12 s on 4 vCPUs (Intel Xeon).", "The learned potential PET-OMat, screening and relaxations of candidate slabs, 7 runs: from 2.3 min (at most 128 atoms, 1 face) to 16 min (at most 200 atoms, 6 faces) on 16 vCPUs, summing to 48 min.", "r²SCAN single point, 29 runs: from 11 s (57 atoms, 12 k-points) to 15 min (171 atoms, 36 k-points, cell with vacuum) on 16 vCPUs (AMD EPYC), summing to 2.2 h.", "r²SCAN single point (57 atoms, 12 k-points): 14 s on 16 vCPUs (AMD EPYC).", "r²SCAN single point (57 atoms, 16 k-points): 65 s on 4 vCPUs (Intel Xeon 6975P-C).", "r²SCAN relaxation in a fixed cell, 4 runs (cell with vacuum): from 68 s (114 atoms, 4 k-points, 7 steps) to 6.2 min (171 atoms, 9 k-points, 7 steps) on 16 vCPUs (AMD EPYC), summing to 12 min.", "r²SCAN single point with band energies, 3 runs: from 11 s (57 atoms, 2×2×2 k-mesh, bands at 1 k-point) to 6.5 min (171 atoms, 9 k-points, bands at 14 k-points, cell with vacuum) on 16 vCPUs (AMD EPYC), summing to 10 min.", "HSE06 single point (57 atoms, 2×2×2 k-mesh): 27 s on 32 vCPUs (Intel Xeon).", "HSE06 single point (114 atoms, 4 k-points, cell with vacuum): 3.4 min on 16 vCPUs (AMD EPYC).", "Together these used 55 vCPU-hours.", "These runs were for 7 cuts of its faces together."]}}